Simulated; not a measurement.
{"formula": "MoPd4", "space_group": "I4/m", "property": "electron–phonon coupling and superconductivity", "method": {"name": "Harmonic phonons and their coupling to the electrons by linear response in r²SCAN, without spin–orbit coupling, and then the isotropic Eliashberg equations, with an assumed μ* of 0.13, the conventional value (arXiv:cond-mat/9604124), which we take at the phonons' root mean square energy", "program": "dft", "known_error": "In our tests on 39 superconductors it gave 0.3 to 5.5 times the measured transition temperature, and typically 1.3 times, on 20 its λ was typically 1.5 times the value inferred from experiment, and a few metals that hardly superconduct, or don't, got transitions of up to 12 K."}, "notes": ["The mesh of phonons stands for a supercell 12 Å wide. The electrons' smearing of 0.4 eV, with which the phonons were calculated, can hide a weak charge-density wave.", "A transition temperature of zero means that none was found down to 0.1 K.", "Our own script gets the gap at 0 K, which is Δ and not 2Δ, from the isotropic transition by Mitrović's fit, the coherence length from that gap, and the penetration depth from λ and the plasma energy, as means over directions for a crystal without defects."], "caution": "Some of these results are doubtful; see the notes after them.", "structure": {"cell": {"a": 6.208, "c": 3.843}, "sites": [["Mo", "2a", 0, 0, 0], ["Pd", "8h", 0.2054, 0.3979, 0]], "relaxed_in": "r²SCAN", "starting_structure": "a calculated one from the Open Quantum Materials Database"}, "values": {"electron_phonon_coupling_lambda": 0.37, "lambda_by_the_element_that_moves": {"Mo": 0.09, "Pd": 0.28}, "three_lowest_branches_share_of_lambda_percent": 25, "most_strongly_coupled_share_of_the_zone_that_gives_half_of_lambda_percent": 45, "superconducting_temperature_K": 0.17, "superconducting_temperature_at_other_mu_star_K": {"0.10": 0.48, "0.16": 0}, "superconducting_temperature_anisotropic_K": 0.19, "superconducting_temperature_by_mcmillans_formula_K": 0.19, "superconducting_temperature_by_allen_and_dynes_formula_K": 0.19, "superconducting_gap_meV": 0.026, "london_penetration_depth_nm": 56, "coherence_length_nm": 1900, "sommerfeld_coefficient_with_phonon_enhancement_mJ_per_K2_per_mol_of_formula_units": 16, "states_of_both_spins_at_fermi_level_per_eV_per_atom": 1.0, "plasma_energy_eV": 4.1, "root_mean_square_fermi_speed_1e6_m_per_s": 0.31, "coupling_weighted_logarithmic_mean_phonon_energy_meV": 17, "coupling_weighted_root_mean_square_phonon_energy_meV": 18, "lambda_times_mean_square_phonon_energy_meV2": 130, "phonon_energy_below_which_half_of_lambda_lies_meV": 18, "highest_phonon_energy_meV": 28}, "ground_state": {"method": "r²SCAN", "program": "dft", "energy_above_hull_meV_per_atom": 11, "magnetic_order": "none"}, "notes_on_the_results": {"notes": ["The anisotropic transition temperature is from equations that let the gap vary over the Fermi surface, and follow the density of states away from the Fermi level. At a quarter of that temperature, the middle 90% of the states at the Fermi level have gaps of 0.023 to 0.034 meV, a spread of 41% of their mean. With a transition under 1 K, that spread is unsure, and isn't among the values.", "With an eighth of the points on the mesh for the Fermi surface, λ comes out 5% higher, and the transition within 0.1 K. The full mesh's density of states is within 3% of the converged one. The phonons' own mesh wasn't refined. The phonons were calculated directly at none of the wavevectors that would double the primitive cell, so an instability there could be missed.", "The Fermi level lies on a narrow peak, where the density of states is 33% above its mean over about 0.2 eV either way. The smeared phonons don't feel that peak, and scattering would wash it out, so λ may be too high."]}, "run_times": {"this_property": ["r²SCAN single point, 2 runs (5 atoms): 5 s (160 k-points) and 19 s (1,215 k-points) on 4 vCPUs (Intel Xeon).", "r²SCAN relaxation (5 atoms, 500 k-points, 3 steps): 29 s on 4 vCPUs (Intel Xeon).", "r²SCAN DFPT electron–phonon coupling with its ground state, Boltzmann resistivity and Eliashberg equations (5 atoms, 9×9×9 k-mesh, 3×3×3 q-mesh, 22×22×22 fine k- and q-mesh): 61 min on 60 vCPUs (Intel Xeon).", "Together these used 61 vCPU-hours."]}}